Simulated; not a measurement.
{"formula": "NiTa2F12", "space_group": "P-1", "property": "dielectric response", "method": {"name": "r²SCAN+U+rVV10 (U = 2.4 eV on Ni) finite displacements for the vibrations and the Born charges, by forces and Berry phases, and HSE06 perturbation theory for the electronic permittivity, at 0 K, in its magnetic order", "program": "dft", "known_error": "In our tests of this method on magnetic insulators in which HSE06 gave a value, most of them with a U, the electronic permittivity was typically 5% from the measured one (12 crystals, whose mean errors reached 10%), and the static one typically 7% (15, many measured at room temperature, whose mean errors reached 21%), but no tested crystal was made of layers or chains."}, "notes": ["Perturbation theory here doesn't take r²SCAN with spin, so the electronic permittivity is HSE06's, on the same structure.", "The indices and the reflectance, at normal incidence, hold well below the gap and above the vibrations, and the polarisability is by Clausius and Mossotti's relation. A single permittivity is a mean over directions, and the single index and the reflectance follow from the mean electronic permittivity. The principal indices are listed lowest first, and the birefringence is their spread.", "Tensors have x along a and y in the plane of a and b, and a Born tensor is that of the atom at its site's listed position, with a row for each direction of the field. An element's sites are numbered in the structure's order.", "The listed frequencies are harmonic, at Γ and transverse, with each degenerate set given once. Stability away from Γ wasn't calculated.", "The values leave out spin–orbit coupling.", "The remaining notes are on the crystal's structure and ground state.", "In our tests on five chlorides and bromides, the gap in r²SCAN with a U was up to 1.5 eV too narrow. We have tested no fluoride, whose gap may be several eV too narrow.", "r²SCAN+U+rVV10 can choose the wrong magnetic order, or give one to a crystal that really has none."], "caution": "The crystal's structure or ground state is in some doubt; see the notes after the results.", "values": {"static_permittivity": 5.26, "electronic_permittivity": 2.28, "ionic_permittivity": 2.98, "refractive_index": 1.51, "principal_refractive_indices": [1.504, 1.512, 1.513], "birefringence": 0.008, "reflectance_below_the_gap": 0.041, "electronic_polarisability_Å3_per_formula_unit": 13.8, "static_permittivity_tensor": [[5.38, -0.08, 0.14], [-0.08, 5.29, 0.01], [0.14, 0.01, 5.12]], "electronic_permittivity_tensor": [[2.28, 0, 0.01], [0, 2.29, 0.01], [0.01, 0.01, 2.27]], "born_charges_e": [{"site": "Ni", "mean": 2.34, "tensor": [[2.26, -0.1, -0.25], [0.04, 2.53, -0.07], [0.25, -0.07, 2.22]]}, {"site": "Ta", "mean": 5.23, "tensor": [[5.29, 0.03, 0.25], [-0.1, 5.14, 0.09], [-0.15, 0.08, 5.27]]}, {"site": "F1", "mean": -0.98, "tensor": [[-0.85, 0.18, -0.53], [0.2, -0.64, 0.31], [-0.54, 0.31, -1.45]]}, {"site": "F2", "mean": -1.17, "tensor": [[-0.73, 0.23, 0.2], [0.23, -1.67, -0.82], [0.18, -0.74, -1.12]]}, {"site": "F3", "mean": -1.18, "tensor": [[-1.6, -0.66, 0.57], [-0.63, -0.99, 0.4], [0.5, 0.35, -0.96]]}, {"site": "F4", "mean": -1.16, "tensor": [[-1.16, 0.43, -0.64], [0.4, -0.9, 0.47], [-0.56, 0.45, -1.41]]}, {"site": "F5", "mean": -0.94, "tensor": [[-1.34, -0.55, 0.04], [-0.55, -0.95, 0.01], [0.13, 0.09, -0.53]]}, {"site": "F6", "mean": -0.97, "tensor": [[-0.75, 0.38, 0.23], [0.43, -1.27, -0.42], [0.31, -0.5, -0.9]]}], "infrared_active_frequencies_cm-1": [97, 102, 108, 151, 167, 177, 187, 195, 198, 228, 254, 280, 315, 333, 349, 506, 516, 558, 667, 677, 731], "permittivity_that_each_adds": [0.03, 0.04, 0.05, 0.14, 0.09, 0.45, 0.22, 0.24, 0.47, 0.12, 0.02, 0.03, 0.07, 0.09, 0.05, 0.22, 0.22, 0.27, 0.07, 0.08, 0.01], "other_optical_frequencies_cm-1": [70, 73, 84, 117, 127, 149, 164, 177, 204, 225, 251, 259, 300, 315, 325, 486, 498, 634, 663, 685, 738], "highest_polar_longitudinal_frequency_cm-1": 744}, "structure": {"cell": {"a": 4.934, "b": 5.343, "c": 8.642, "alpha": 74.51, "beta": 89.92, "gamma": 63.15}, "sites": [["Ni", "1a", 0, 0, 0], ["Ta", "2i", 0.2627, 0.5138, 0.7317], ["F", "2i", 0.0315, 0.2635, 0.4484], ["F", "2i", 0.0046, 0.7393, 0.8709], ["F", "2i", 0.0675, 0.2614, 0.8069], ["F", "2i", 0.4501, 0.7471, 0.0643], ["F", "2i", 0.4514, 0.7494, 0.7107], ["F", "2i", 0.4609, 0.7393, 0.3701]], "relaxed_in": "r²SCAN+U+rVV10 (U = 2.4 eV on Ni)", "starting_structure": "a guess, made by putting other elements into another crystal's structure, and relaxing or resizing it with learned potentials"}, "ground_state": {"method": "r²SCAN+U+rVV10", "program": "dft", "energy_above_hull_meV_per_atom": 0, "magnetic_order": "ferromagnetic", "kind_of_order_is_decided_in_this_method": false}, "notes_on_the_results": {"notes": ["Light that passes straight through the layers has indices of 1.510 and 1.513, which differ by 0.003.", "For a field straight across the layers the static permittivity is 5.12. Of the 2.98 that the ions add to the mean permittivity, 0.47 comes from the vibration at 198 cm⁻¹ (kinetic energy 71% F and 23% Ta), 0.45 from that at 177 cm⁻¹ (60% F, 22% Ni and 18% Ta) and 0.27 from that at 558 cm⁻¹ (90% F). The lowest vibration that adds 0.1 or more is at 151 cm⁻¹ (95% F), and adds 0.14. The polar vibrations' mean frequency, weighted by what each adds and taken over inverse squares, is 219 cm⁻¹. That leaves out those under 108 cm⁻¹, which together add only 0.07.", "The lowest optical vibration's kinetic energy is 56% Ta and 44% F, and the highest one's 95% F.", "The structure's symmetry forbids piezoelectricity.", "For comparison, the crystal was relaxed again and calculated wholly in PBEsol, with a U of 6.2 eV on Ni, without dispersion forces. Its volume there is 18.2% larger. Its gap on the k-mesh is then 5.73 eV. That gives a mean electronic permittivity of 2.21 and a static one of 4.50, with the lowest vibration at 46 cm⁻¹. That relaxation, and any run in PBEsol with phonons or Berry phases, count in this record's times, but not in its values.", "The remaining notes are on the crystal's structure and ground state.", "The magnetic order is undecided, since the lowest states are too close to rank with confidence."]}, "run_times": {"this_property": ["r²SCAN+U+rVV10 finite-difference Γ-point phonons with their ground state (15 atoms, 60 k-points, spin-polarised): 3.4 min on 16 vCPUs (AMD EPYC).", "r²SCAN+U+rVV10 single point with Berry-phase polarisation, 46 runs (15 atoms, 75 k-points, spin-polarised): 9 to 30 s each on 16 vCPUs, summing to 16 min.", "HSE06 single point (15 atoms, 18 k-points, spin-polarised): 26 s on 16 vCPUs (Intel Xeon).", "HSE06 DFPT permittivity and Born charges with their ground state (15 atoms, 18 k-points, further k-points of its own for the field's response, spin-polarised): 9.5 min on 16 vCPUs (Intel Xeon).", "PBEsol+U single point (15 atoms, 60 k-points, spin-polarised): 19 s on 4 vCPUs (Intel Xeon).", "PBEsol+U relaxation, 3 runs (15 atoms, spin-polarised): from 9 s (48 k-points, 2 steps) to 29 s (196 k-points, 2 steps) on 16 vCPUs, summing to 55 s.", "PBEsol+U single point with band energies, 2 runs (15 atoms, 196 k-points, spin-polarised): 23 s (bands at 21 k-points) and 30 s (bands at 134 k-points) on 16 vCPUs (Intel Xeon).", "PBEsol+U DFPT Γ-point phonons, permittivity and Born charges with their ground state (15 atoms, 48 k-points, further k-points of its own for the field's response, spin-polarised): 3.6 min on 16 vCPUs (Intel Xeon).", "Together these used 9.2 vCPU-hours."]}}